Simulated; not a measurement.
{"film": "amorphous In–Ga–Zn oxide (In:Ga:Zn = 1:2:1)", "defect": "one added H", "method": "Plane-wave PAW DFT in VASP 6.6.1, with the potentials In_d, Ga_d_GW, Zn, O and H, at 450 eV, in a periodic amorphous cell of about 72 metal atoms, made self-consistent at the one k-point (¼, ¼, ¼). Each run begins with a rough one in PBEsol, which in a charged cell gives a BRMIX warning, as it starts from neutral atoms. Every run is a single point at a structure that r²SCAN relaxed in our DFT code, in a cell that a learned potential had quenched. A defect's structure is a minimum from a search about one site. It needn't be the lowest there, nor its charge the stable one. The cell has one defect for about 100 O, and a uniform background cancels any charge. Its O are matched to the perfect film's by the least movement, which also names any vacant site, and a distance from the defect is from the nearest of that site and its H. r²SCAN and LAK are meta-GGAs, and HSE06 is a screened hybrid. A shift is a core electron's binding energy, as XPS sees it, less its element's mean in the perfect cell. An initial-state shift has no hole, and is that of the depth of r²SCAN's 1s level, for the metals too. A shift with the hole comes from the cost in total energy of taking an electron from one atom's O 1s, In 3d, Ga 2p or Zn 2p shell and out of the cell, while the valence electrons relax, without spin, and the atoms and the other core electrons are held. That cost less the 1s level's depth is set against its mean over eight O, or two atoms of that metal, drawn at random from the perfect cell, and the difference is added to the initial-state shift. A defect's cell is aligned with the perfect one on the levels of the half of the atoms that lie furthest from the defect. The atoms described are any hydroxyl's O, the nearest metal to any H on metal and, where electrons are trapped, the nearby metal or pair of metals whose spheres gain most s electrons in r²SCAN. Beside an H, those must also match the metals that hold the electrons in our DFT code. If that leaves no O or no metal, the most changed one is added, which is that within 4 Å whose 1s level the defect moves most, up or down. In, Ga and Zn count as bonded to O within 2.65, 2.35 and 2.5 Å, and to H within 2.45, 2.2 and 2.25, and H to O within 1.3.", "film's_making": "The film is modelled by 8 cubic, periodic and stoichiometric cells of 171 atoms, with no surface and no hydrogen of their own. A learned potential cooled each from a melt, at 10 K/ps from 1,900 to 700 K, at no pressure. r²SCAN relaxed the cells to zero pressure, though a cube keeps a shear stress of about 1 GPa, and aged them: it put a vacancy (neutral, and +2) or a proton at each O, or a hydride beside each metal atom, relaxed, undid that and relaxed again, and kept any form that was over 0.04 eV lower with no O–O or metal–metal bond. A wider search can still find lower ones. A sputtered or ALD film isn't made so, and its structure may differ.", "known_errors": "An initial-state shift can have the wrong sign beside a defect: in our first 450 or so defects, r²SCAN's hole added 0.4 to 1.0 eV at a hydroxyl, and took 0.3 to 1.0 eV from a metal with trapped electrons, 0.2 ± 0.1 from a hydride's metal and 0.1 ± 0.2 from an O beside a vacancy. Beside a charged defect that was alone, with no free carriers, the shifts would be roughly 0.2 eV higher for each positive charge and lower for each negative one, which can be 100% of them, and that isn't added. The few drawn atoms leave the zero of the shifts with a hole unsure by about 0.04 eV, or 8% of a shift of 0.5 eV. In five defects' cells, a cutoff of 600 eV or four k-points moved r²SCAN's shifts by at most 0.01 eV, or 2% of their mean size. Between gases, such shifts were within about 5% of those of PySCF with all electrons, though each metal had only two or three gases. No larger cell was tried, and no second code has repeated a film.", "lab_check": "Against hydroxyls' measured O 1s shifts in eight crystalline hydroxides and oxyhydroxides, r²SCAN's were 14% (0.16 eV) off on average, mostly too small, which passes our bar of 25%. LAK's and HSE06's were 12% off. In amorphous InGaZnO₄, ZnGa₂O₄ and ZnAl₂O₄, seven separations of O 1s from a metal's line, less the same in that metal's own oxide, were 92% (0.23 eV) off in r²SCAN, which misses that bar, though the sources themselves scatter by 0.1 to 0.3 eV. The shifts of metal–metal bonds in GaSe and InSe had the right sign and were 33% too small, but are too few for a test. No shift at a vacancy or a hydride was checked.", "series": "XPS shifts: added H atoms in amorphous In–Ga–Zn oxide (In:Ga:Zn = 1:2:1)", "cell": {"name": "cell 7, site 159", "atoms_with_no_defect": "In18 Ga36 Zn18 O99", "side_Å": 12.81, "film's_density_g/cm³": 5.66}, "charge": "+1", "hydrogen_is": "a hydroxyl", "atoms_within_4_Å_of_the_defect_or_described_below,_by_their_numbers_in_this_cell,_xyz_in_Å": "H 171: 0.00 0.00 0.00; O 159: -0.71 0.68 0.19; O 141: 1.22 -0.83 -0.73; Ga 45: -2.37 -0.13 -0.20; Ga 30: -0.08 2.20 -1.03; O 106: -1.57 -1.32 -1.48; Zn 55: 0.45 -0.67 -2.50; Zn 56: -0.56 -1.32 2.32; O 121: 1.61 2.23 -0.37; In 15: 2.75 0.53 -0.23; O 115: -2.06 -2.02 0.97; O 162: -0.15 1.35 -2.75; O 77: 0.93 -2.47 1.57; Ga 21: 1.63 -2.64 -0.27; Ga 20: -1.43 -2.91 -0.54; O 83: -1.32 3.26 -0.19; O 132: -1.43 0.17 3.24; O 146: 3.18 -0.35 1.56; O 117: -3.06 0.87 -1.64; O 125: 0.75 2.84 2.26; O 98: 0.18 -3.63 -0.97; Ga 33: -0.96 3.27 1.63; O 122: -3.63 0.46 1.08; Ga 42: 2.56 -1.84 2.41", "atoms": [{"line": "O 1s of atom 159", "is": "a hydroxyl's O", "neighbours_(and_how_many_O_each_metal_has)": "Ga at 1.89 Å (5 O), Ga at 2.05 Å (5 O); H at 1.001 Å", "from_the_defect_Å": 1.0, "in_the_perfect_film": "Ga at 1.84 Å (5 O), Ga at 1.87 Å (4 O), Zn at 2.33 Å (6 O)", "moved_from_there_Å": 0.37, "initial-state_shift_in_r²SCAN_eV": 0.69, "of_which_the_change_from_the_perfect_film_eV": 1.06, "shift_with_the_hole_eV": {"r²SCAN": 1.23, "LAK": 1.35, "HSE06": 1.25}}, {"line": "Ga 2p of atom 45", "is": "the most changed metal within 4 Å", "neighbours": "O at 1.88, 1.89, 1.89, 1.92 and 2.24 Å; nearest metal Zn at 2.92 Å", "from_the_defect_Å": 2.38, "in_the_perfect_film": "O at 1.84, 1.91, 1.92, 1.97 and 2.14 Å; nearest metal Ga at 2.92 Å", "moved_from_there_Å": 0.09, "initial-state_shift_in_r²SCAN_eV": 0.41, "of_which_the_change_from_the_perfect_film_eV": 0.33, "shift_with_the_hole_eV": {"r²SCAN": 0.48, "LAK": 0.51, "HSE06": 0.51}}], "other_atoms_within_4_Å": {"columns": "the atom (and its neighbours), its distance from the defect in Å, its initial-state shift in r²SCAN, and the change in that from the perfect film, in eV", "rows": ["O 141 (InGaZn) 1.65 0.12 0.46", "Ga 30 (5 O, was 4 O) 2.43 0.15 0.16", "O 106 (Ga2Zn2) 2.53 0.33 0.00", "Zn 55 (5 O, was 4 O) 2.63 0.02 0.06", "Zn 56 (5 O, was 6 O) 2.73 0.20 0.18", "O 121 (InGa2) 2.77 -0.14 0.09", "In 15 (5 O) 2.81 -0.23 0.18", "O 115 (Ga3Zn) 3.04 0.74 0.15", "O 162 (Ga2Zn2) 3.07 0.81 0.00", "O 77 (InGa2Zn) 3.07 0.34 0.12", "Ga 21 (5 O) 3.12 -0.01 0.14", "Ga 20 (4 O) 3.29 0.33 0.02", "O 83 (InGa2) 3.52 0.10 0.11", "O 132 (Ga2Zn) 3.55 0.34 0.26", "O 146 (In2Ga) 3.56 -0.16 0.08", "O 117 (Ga2Zn2) 3.58 0.12 -0.03", "O 125 (Ga2Zn) 3.70 -0.05 0.06", "O 98 (Ga3) 3.76 0.00 -0.01", "Ga 33 (4 O) 3.78 0.14 0.06", "O 122 (Ga3) 3.81 0.53 0.25", "Ga 42 (5 O) 3.97 0.03 0.00"]}, "initial-state_shifts_in_r²SCAN_of_the_cell's_98_O_other_than_a_hydroxyl's": {"mean_change_from_the_perfect_film_of_the_13_within_4_Å_eV": 0.12, "greatest_eV": {"here": 0.84, "at_the_same_sites_in_the_perfect_film": 0.83}, "number_over_+0.8_eV": {"here": 3, "at_the_same_sites_in_the_perfect_film": 3}}, "rough_addition_to_the_shifts_beside_the_defect_if_it_were_alone,_with_no_background_or_free_carriers,_as_a_point_charge_in_the_film's_calculated_static_permittivity_eV": 0.21, "mean_seconds_for_one_hole_on_16_vCPUs,_with_the_last_two_starting_from_r²SCAN's_orbitals": {"the start in PBEsol": 369, "r²SCAN": 706, "LAK": 739, "HSE06": 4222}, "run_times": ["r²SCAN ground state, with core levels and field gradients, in VASP, 2 runs (171 to 172 atoms): 438 to 662 s each on 16 vCPUs (AMD EPYC).", "single points with a core hole in r²SCAN, then LAK, then HSE06, in VASP, 2 runs (172 atoms): 5,465 to 6,611 s each on 16 vCPUs (AMD EPYC, Intel Xeon).", "LAK ground state, with core levels and field gradients, in VASP (172 atoms): 980 s on 16 vCPUs (AMD EPYC).", "HSE06 ground state, with core levels and field gradients, in VASP (172 atoms): 3,764 s on 16 vCPUs (AMD EPYC)."]}